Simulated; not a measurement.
{"what": "The passage of one Pd atom through graphene with a Stone–Wales defect.", "series": ["Metals through graphene with a Stone–Wales defect (the metal changes)", "Pd through openings in graphene (the opening changes)", "Pd through sheets with a Stone–Wales defect (the sheet changes)"], "method": "Plane-wave PAW DFT in our DFT code, with a smooth cutoff about 390 eV, Gaussian smearing of 0.05 eV, a dipole correction and a search for lower electronic states at each minimum and top. Structures, and every value that names no other method, are from r²SCAN+rVV10 on a shifted 2×2 k-mesh, at its own lattice constant. The values of HSE06+rVV10, rev-vdW-DF2, RPBE are single points at those structures, and not their own minima or saddles. HSE06's rVV10 has our DFT code's own fitted damping. RPBE has no dispersion. Each value under energies includes the change that r²SCAN+rVV10 gave on a shifted 4×4 k-mesh. The periodic cell is neutral, with one guest, and the sheet free-standing, with no substrate, metal film or field. Energies are static, with no zero-point or thermal terms, and with collinear spin and no spin–orbit coupling.", "search": "The learned potential PET-MAD-S 1.6 proposed the structures: it dropped the atom on up to ten spots of each face (or of one, where they're alike) and put it at 16 random places in the sheet, all within 2.5 Å of the defect's middle, and relaxed 9 ways through, of which 1 had its minima relaxed in DFT. The minima and tops given here were then relaxed in r²SCAN+rVV10, with every atom free and the cell fixed, the tops by a climbing elastic band. The atom was also dropped into the widest channel in r²SCAN+rVV10 itself. The path is the lowest over all those hops, which may be joined through copies by symmetry. Hops that looked far lower than the highest weren't climbed. No path was tried on which the atom stays behind in place of one of the sheet's, so a lower route may exist. The landings and the path were chosen on the coarser k-mesh. In choosing the deepest minimum, one more within 0.15 eV of the lowest was also compared on the finer one.", "lab_check": "The barriers are unchecked, as we found no measured one for a metal's passage through a known opening. Against related measurements, mostly on supported sheets or bulk crystals, r²SCAN+rVV10 missed two of our marks. Taking a top under the free atom's energy plus 0.3 eV as passable, it gave 4 of 5 reported outcomes (3 of them inferred with DFT's help), but not the only one that was blocked, Au at bilayer silica. For K on graphene it gave a binding 46% (0.46 eV) stronger, and a height just over 7% lower, than those on graphite, against marks of 25% and 7%. It met our marks on 6 bond lengths in graphene's holes (1.2% off on average; 4 are EXAFS fits of N-doped carbon powders) and on adatoms' sites and magnetism (5 of 6 right, but not Co's site).", "known_errors": "The search can miss a lower path or minimum. A second one, with other random starts and twice the effort, moved 5 of 58 random cases' barriers by over 0.1 eV: one down by 0.4 eV (53%), and four up by 8 to 14%. Another learned potential led DFT to a barrier over 0.1 eV lower in 2 of 27 (by 4 to 5%), and to such a deeper minimum in 1 of 28 (by 7% of its binding). Cells about twice as large moved 10 barriers by 0.05 eV on average (1.5% of their mean, but 45% of the smallest), and their binding energies by up to 7%, though the cases that depend most on the k-mesh weren't among them. In 4 cases VASP, on the same structures, differed by up to 0.02 eV in the barrier (at most 8%) and up to 0.13 eV in the binding energy (29% of that one).", "definitions": "A minimum counts if the guest has pulled none of the sheet's atoms from its place and lies within 3.3 Å of the defect's axis, or else only where no other was found. A landing is the lowest such one that an atom dropped from that side relaxed into, which can lie within the sheet, or at which the proposed paths stopped at over 0.5 Å from the middle on that side, if the way from there has the same top. A barrier is the path's top over that landing, so it leaves out the energy to get away again afterwards. The binding energy is the free atom's and the empty sheet's, less that of the deepest minimum that counts, which needn't lie on the path. A height is over the sheet's middle plane, as that lies about the atom. The solid metal is fcc Pd.", "empty_sheet": {"cell": "C72", "unstrained_lattice_constant_A": 2.455, "faces_are_alike": true, "widest_straight_channel_radius_to_the_nuclei_A": 1.5, "buckling_A": 1.22, "cell_moment_muB": {"r²SCAN+rVV10": 0.0, "HSE06+rVV10": 0.0, "rev-vdW-DF2": 0.0, "RPBE": 0.0}, "work_function_of_the_upper_face_eV": 4.31, "about": "This is the lowest form that was found from starts near the plain cut. One whose atoms have hopped to other sites could be lower.", "largest_move_as_the_opening_relaxed_A": 0.65}, "free_atom_moment_muB": {"r²SCAN+rVV10": 0.0, "HSE06+rVV10": 0.0, "rev-vdW-DF2": 0.0, "RPBE": 0.0}, "outcome": "The highest hop stays outside the sheet, on one face, so the crossing itself is easier than the barrier. In r²SCAN+rVV10 the cell's moment is 0 μB at the upper landing and 2 at the top, so the barrier assumes that the spin changes freely on the way.", "energies": {"barrier_from_above_eV": {"r²SCAN+rVV10": 4.55, "HSE06+rVV10": 5.17, "rev-vdW-DF2": 4.66, "RPBE": 4.98}, "binding_energy_eV": {"r²SCAN+rVV10": 1.96, "HSE06+rVV10": 1.63, "rev-vdW-DF2": 1.74, "RPBE": 1.11}, "top_over_the_free_atom_eV": {"r²SCAN+rVV10": 2.58, "HSE06+rVV10": 3.54, "rev-vdW-DF2": 2.93, "RPBE": 3.86}, "deepest_minimum_over_the_solid_metal_eV": {"r²SCAN+rVV10": 2.47}, "top_over_the_solid_metal_eV": {"r²SCAN+rVV10": 7.02}, "deepest_minimum_over_an_adatom_on_the_perfect_sheet_eV": {"r²SCAN+rVV10": -0.45, "HSE06+rVV10": -0.44, "rev-vdW-DF2": -0.43, "RPBE": -0.46}, "top_over_an_adatom_on_the_perfect_sheet_eV": {"r²SCAN+rVV10": 4.1, "HSE06+rVV10": 4.73, "rev-vdW-DF2": 4.23, "RPBE": 4.52}}, "agreement": {"barrier_from_above": "The 4 functionals span 0.62 eV (14% of r²SCAN+rVV10's value), and agree on the sign.", "binding_energy": "The 4 functionals span 0.85 eV (43% of r²SCAN+rVV10's value), and agree on the sign.", "top_over_the_free_atom": "The 4 functionals span 1.28 eV (50% of r²SCAN+rVV10's value), and agree on the sign."}, "rates": {"about": "log₁₀ of the passages a second of an atom at the upper landing, by Arrhenius's law with an assumed, and not calculated, attempt frequency of 10¹³ per second. It leaves out getting away on the far side, and the atom's leaving by easier ways.", "at_100_C": {"r²SCAN+rVV10": -48.5, "HSE06+rVV10": -56.8, "rev-vdW-DF2": -49.9, "RPBE": -54.3, "spread_in_decades": 8.4}, "at_400_C": {"r²SCAN+rVV10": -21.1, "HSE06+rVV10": -25.7, "rev-vdW-DF2": -21.9, "RPBE": -24.3, "spread_in_decades": 4.6}}, "landing_from_above": {"height_A": 2.16, "nearest_neighbours_A": {"C": [2.1, 2.12]}, "guest_hirshfeld_moment_muB": 0.0, "guest_bader_charge_e": 0.24, "largest_move_of_a_sheet_atom_A": 0.3, "cell_moment_muB": {"r²SCAN+rVV10": 0.0, "HSE06+rVV10": 0.0, "rev-vdW-DF2": 0.0, "RPBE": 0.0}, "work_function_of_the_upper_face_eV": 3.9}, "top_of_the_path": {"height_A": 1.49, "nearest_neighbours_A": {"C": [1.93, 1.99, 2.08]}, "guest_hirshfeld_moment_muB": 0.27, "guest_bader_charge_e": 0.39, "sheet_bonds_opened": ["C–C from 1.47 to 2.93 Å", "C–C from 1.47 to 2.20 Å"], "largest_move_of_a_sheet_atom_A": 1.5, "cell_moment_muB": {"r²SCAN+rVV10": 2.0, "HSE06+rVV10": 2.0, "rev-vdW-DF2": 2.0, "RPBE": 2.0}, "work_function_of_the_upper_face_eV": 4.04, "energy_of_bending_the_sheet_alone_eV": 7.09}, "path": {"about": "From above to below, in r²SCAN+rVV10, without the finer mesh. Energies count from the landing from above, and the images' include the smearing's entropy.", "steps": [{"minimum_eV": 0.0, "height_A": 2.16, "nearest_neighbours_A": {"C": [2.1, 2.12]}}, {"hop": "climbed", "top_eV": 4.55, "images_height_A": [2.16, 2.08, 1.98, 1.77, 1.49, 1.19, 1.26], "images_eV": [0.0, 0.12, 0.32, 1.08, 4.55, 3.37, 3.35], "images_cell_moment_muB": [0.0, 0.0, 0.0, 0.0, 2.0, 0.0, 0.0]}, {"minimum_eV": 3.35, "height_A": 1.26, "nearest_neighbours_A": {"C": [1.92, 1.94, 2.29]}}, {"hop": "climbed", "top_eV": 4.25, "images_height_A": [1.26, 1.07, 0.59, -0.37, -1.11, -1.19], "images_eV": [3.35, 3.44, 3.82, 4.27, 3.27, 3.09], "images_cell_moment_muB": [0, 0, 0, 0, 0, 0]}, {"minimum_eV": 3.09, "height_A": -1.19, "nearest_neighbours_A": {"C": [1.92, 1.96, 2.01, 2.23]}}, {"hop": "climbed", "top_eV": 4.44, "images_height_A": [-1.19, -1.2, -1.2, -1.26, -1.5, -2.1, -2.17, -2.17, -2.16], "images_eV": [3.09, 3.31, 3.18, 3.4, 4.44, 1.16, 0.16, 0.03, 0.0], "images_cell_moment_muB": [0, 0, 0, 0, 0, 0, 0, 0, 0], "its_dips_relaxed": [{"minimum_eV": 3.09, "height_A": -1.19, "nearest_neighbours_A": {"C": [1.92, 1.96, 2.01, 2.23]}}]}, {"minimum_eV": 0.0, "height_A": -2.16, "nearest_neighbours_A": {"C": [2.1, 2.12]}}], "crosses_this_far_from_the_axis_A": 0.4}, "structures": {"about": "Cartesian positions in Å, from r²SCAN+rVV10, of the guest and of 24 of the sheet's atoms about its way.", "cell": [[14.728, 0.0, 0.0], [-7.364, 12.755, 0.0], [0.0, 0.0, 14.0]], "empty": ["C -0.31 -0.54 -0.22", "C 0.31 0.54 0.22", "C -1.68 2.41 0.21", "C -0.36 1.84 0.38", "C -1.77 3.87 0.25", "C 1.77 -3.87 -0.25", "C 0.36 -1.84 -0.38", "C 1.68 -2.41 -0.21", "C 1.77 0.61 0.38", "C 2.93 -0.25 0.21", "C 0.72 2.67 0.61", "C 1.95 1.96 0.61", "C 0.66 4.04 0.56", "C 2.92 -1.69 0.00", "C 4.24 0.40 0.25", "C 3.17 2.60 0.56", "C -4.24 -0.40 -0.25", "C -3.17 -2.60 -0.55", "C -2.93 0.25 -0.21", "C -1.77 -0.61 -0.38", "C -2.92 1.69 0.00", "C -0.66 -4.04 -0.55", "C -1.95 -1.96 -0.61", "C -0.72 -2.67 -0.61"], "landing_from_above": ["Pd -0.34 -0.57 2.18", "C -0.34 -0.58 0.06", "C 0.30 0.53 0.52", "C -1.69 2.41 0.33", "C -0.36 1.85 0.54", "C -1.77 3.87 0.30", "C 1.77 -3.87 -0.20", "C 0.35 -1.85 -0.22", "C 1.69 -2.42 -0.09", "C 1.78 0.61 0.54", "C 2.94 -0.26 0.33", "C 0.73 2.69 0.64", "C 1.96 1.98 0.64", "C 0.67 4.05 0.49", "C 2.92 -1.69 0.12", "C 4.24 0.40 0.30", "C 3.18 2.61 0.49", "C -4.24 -0.40 -0.20", "C -3.17 -2.58 -0.60", "C -2.94 0.25 -0.09", "C -1.78 -0.62 -0.22", "C -2.92 1.68 0.12", "C -0.65 -4.04 -0.60", "C -1.95 -1.95 -0.57", "C -0.72 -2.66 -0.57"], "top_of_the_path": ["Pd -0.33 0.17 1.14", "C 0.30 -0.81 -1.56", "C 0.60 0.17 -0.72", "C -1.81 2.48 0.07", "C -0.54 1.86 0.11", "C -1.83 3.91 0.07", "C 1.81 -3.91 -0.19", "C 0.50 -1.99 -0.77", "C 1.79 -2.52 -0.47", "C 1.87 0.53 -0.23", "C 3.03 -0.30 -0.28", "C 0.65 2.58 0.20", "C 1.90 1.88 0.15", "C 0.62 3.97 0.23", "C 3.00 -1.74 -0.41", "C 4.27 0.38 -0.07", "C 3.11 2.54 0.25", "C -4.32 -0.36 0.02", "C -3.11 -2.51 0.00", "C -3.08 0.33 0.14", "C -1.94 -0.46 0.29", "C -3.05 1.76 0.10", "C -0.64 -3.94 0.00", "C -1.88 -1.82 -0.03", "C -0.66 -2.57 -0.21"]}, "run_times": ["relaxation with r²SCAN+rVV10 in our DFT code (2 atoms): 4 s on 8 vCPUs (AMD EPYC).", "starting structures, relaxed by the learned potential PET-MAD-S 1.6 (72 atoms): 119 s on 4 vCPUs (AMD EPYC).", "r²SCAN+rVV10 relaxations in our DFT code, with searches for lower electronic states, 14 runs (72 to 73 atoms): 77 to 430 s each on 16 vCPUs (AMD EPYC, Intel Xeon).", "a search for resting places and paths, by the learned potential PET-MAD-S 1.6 (73 atoms): 1,432 s on 8 vCPUs (AMD EPYC).", "r²SCAN+rVV10 climbing elastic band in our DFT code, with a search for lower electronic states at its top, 4 runs (73 atoms): 494 to 2,082 s each on 16 vCPUs (AMD EPYC).", "single points in our DFT code, with searches for lower electronic states, by r²SCAN+rVV10, rev-vdW-DF2, RPBE, 5 runs (1 to 73 atoms): 144 to 688 s each on 16 vCPUs (AMD EPYC, Intel Xeon 6975P-C).", "HSE06+rVV10 single point in our DFT code, started from r²SCAN+rVV10's, with searches for lower electronic states, 4 runs (1 to 73 atoms): 21 to 37 s each on one H200.", "single points in our DFT code, with searches for lower electronic states, by r²SCAN+rVV10 (72 atoms): 169 s on 16 vCPUs (AMD EPYC).", "r²SCAN+rVV10 relaxation of the solid metal in our DFT code (1 atoms): 17 s on 8 vCPUs (AMD EPYC)."]}